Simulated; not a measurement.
{"material": "amorphous Y₀.₅Zr₀.₅O₁.₅N₀.₁₇ on GaN", "family": "amorphous insulators on GaN and silicon carbide", "design": {"channel": "GaN", "host": "Zr", "guest": "Y", "share": 0.5, "nitrogen": 0.1}, "what": "one periodic stack of partly crystallised Y₀.₅Zr₀.₅O₁.₅N₀.₁₇ and GaN(0001), with two interfaces", "formula": "Ga120Y20Zr20H18N128O67", "method": "Quenched from the melt with the learned potential PET-MAD, and partly relaxed in r²SCAN with the channel's inner planes held. The barriers use this stack's line-up, HSE06 edges for the channel, and dielectric-dependent PBE0 edges for the vibrating glass. The channel is two mirrored halves, whose backs are capped with hydrogen and face each other across a gap.", "check_against_measurements": {"summary": "Barriers for holes were compared with 18 photoemission values from three groups, mostly of simple oxides on GaN. A change of insulator within one group's values was 0.63 eV off, against 1.03 eV for predicting no change, but among the metal oxides alone it was hardly better than predicting no change. Barriers for electrons failed the same check (1.6 eV off, no better than no change), and oxynitrides, the interface's own dipole and the other properties are unchecked.", "properties": {"barrier for holes": {"bar": "missed, with an error in a change of 0.63 eV, where 0.5 was allowed and predicting no change gives 1.03", "least_change_taken_as_resolved": "0.65 eV"}}, "failed": {"barrier for electrons": "an error in a change of 1.63 eV, against a bar of 0.50 and 1.60 for predicting no change"}}, "known_limit": "Against 12 measured cases on GaN and SiC, ten of this method's conduction edges were within about 0.8 eV, as often high as low. MgO's was about 3 eV too low, and that of an oxide of Al and Ti 1.5 eV too high. So a change in the barrier for electrons between insulators was no better than predicting none.", "caveats": ["By our own rule, a cell is partly crystallised if its cations' strongest Bragg peak is over half a perfect crystal's. Glassy ones have 0.15 to 0.4 of it, and some lie between.", "The hybrid's gaps of these glasses can miss those of real films by about 2 eV either way. Silica's is 9.9 eV against a measured 8.9 (Afanas'ev and Stesmans, 2000), and MgO's barriers on GaN are 2.3 eV for holes and 0.1 for electrons, against a measured 1.2 and 2.8 (Supardan and colleagues, 2019)."], "against_photoemission": "This very pair wasn't compared. In the check's ZrO₂ on GaN, the insulator's conduction edge over the channel's valence edge is 0.32 eV below one group's measured value, and the barrier for holes is 0.75 eV above one group's measured value. Nitrogen moves the valence edge, and this design may miss by another amount.", "quench_ps": 13.8, "partly_crystallised": true, "strongest_bragg_peak_of_the_cations": 0.514, "barriers_ev": {"electrons": 1.13, "holes": 0.649}, "r2scan_gap_at_one_k_point_ev": 1.94, "largest_force_left_ev_angstrom": 0.117, "structure_from_learned_potential": {"lattice_angstrom": [[9.567, 5.524, 0.0], [-9.567, 5.524, 0.0], [0.0, 0.0, 45.792]], "sites_fractional": [["Ga", 0.9996, 0.5, 0.6138], ["Ga", 0.1717, 0.8304, 0.6115], ["Ga", 0.0015, 0.0011, 0.6123], ["Ga", 0.1726, 0.3324, 0.6157], ["Ga", 0.3327, 0.6623, 0.6142], ["Ga", 0.3345, 0.1652, 0.6135], ["Ga", 0.5042, 0.5009, 0.6123], ["Ga", 0.6654, 0.8309, 0.6121], ["Ga", 0.4985, 0.9998, 0.6124], ["Ga", 0.6673, 0.3356, 0.6125], ["Ga", 0.8341, 0.669, 0.6137], ["Ga", 0.8324, 0.1663, 0.604], ["N", 0.167, 0.661, 0.5985], ["N", 0.3348, 0.0005, 0.5978], ["N", 0.1685, 0.1678, 0.5992], ["N", 0.3334, 0.4973, 0.5994], ["N", 0.4983, 0.8316, 0.5992], ["N", 0.5, 0.3319, 0.5987], ["N", 0.669, 0.6677, 0.5982], ["N", 0.8331, 0.9987, 0.5982], ["N", 0.6663, 0.1677, 0.5979], ["N", 0.8347, 0.5019, 0.5991], ["N", 0.0022, 0.8339, 0.5993], ["N", 0.0039, 0.3328, 0.6003], ["Ga", 0.1673, 0.6661, 0.5561], ["Ga", 0.3333, 0.0004, 0.5558], ["Ga", 0.1677, 0.1675, 0.5565], ["Ga", 0.3334, 0.4999, 0.5566], ["Ga", 0.499, 0.8326, 0.5564], ["Ga", 0.4994, 0.3329, 0.5562], ["Ga", 0.667, 0.6662, 0.5559], ["Ga", 0.8333, 0.9977, 0.5548], ["Ga", 0.6643, 0.1668, 0.5548], ["Ga", 0.8337, 0.5007, 0.5564], ["Ga", 0.0002, 0.8328, 0.5563], ["Ga", 0.0035, 0.336, 0.5558], ["N", 0.0, 0.5, 0.542], ["N", 0.1667, 0.8333, 0.542], ["N", 0.0, 0.0, 0.542], ["N", 0.1667, 0.3333, 0.542], ["N", 0.3333, 0.6667, 0.542], ["N", 0.3333, 0.1667, 0.542], ["N", 0.5, 0.5, 0.542], ["N", 0.6667, 0.8333, 0.542], ["N", 0.5, 0.0, 0.542], ["N", 0.6667, 0.3333, 0.542], ["N", 0.8333, 0.6667, 0.542], ["N", 0.8333, 0.1667, 0.542], ["Ga", 0.0, 0.5, 0.4993], ["Ga", 0.1667, 0.8333, 0.4993], ["Ga", 0.0, 0.0, 0.4993], ["Ga", 0.1667, 0.3333, 0.4993], ["Ga", 0.3333, 0.6667, 0.4993], ["Ga", 0.3333, 0.1667, 0.4993], ["Ga", 0.5, 0.5, 0.4993], ["Ga", 0.6667, 0.8333, 0.4993], ["Ga", 0.5, 0.0, 0.4993], ["Ga", 0.6667, 0.3333, 0.4993], ["Ga", 0.8333, 0.6667, 0.4993], ["Ga", 0.8333, 0.1667, 0.4993], ["N", 0.1667, 0.6667, 0.4853], ["N", 0.3333, 1.0, 0.4853], ["N", 0.1667, 0.1667, 0.4853], ["N", 0.3333, 0.5, 0.4853], ["N", 0.5, 0.8333, 0.4853], ["N", 0.5, 0.3333, 0.4853], ["N", 0.6667, 0.6667, 0.4853], ["N", 0.8333, 1.0, 0.4853], ["N", 0.6667, 0.1667, 0.4853], ["N", 0.8333, 0.5, 0.4853], ["N", 0.0, 0.8333, 0.4853], ["N", 1.0, 0.3333, 0.4853], ["Ga", 0.1667, 0.6667, 0.4426], ["Ga", 0.3333, 1.0, 0.4426], ["Ga", 0.1667, 0.1667, 0.4426], ["Ga", 0.3333, 0.5, 0.4426], ["Ga", 0.5, 0.8333, 0.4426], ["Ga", 0.5, 0.3333, 0.4426], ["Ga", 0.6667, 0.6667, 0.4426], ["Ga", 0.8333, 1.0, 0.4426], ["Ga", 0.6667, 0.1667, 0.4426], ["Ga", 0.8333, 0.5, 0.4426], ["Ga", 0.0, 0.8333, 0.4426], ["Ga", 1.0, 0.3333, 0.4426], ["N", 0.0, 0.5, 0.4286], ["N", 0.1667, 0.8333, 0.4286], ["N", 0.0, 0.0, 0.4286], ["N", 0.1667, 0.3333, 0.4286], ["N", 0.3333, 0.6667, 0.4286], ["N", 0.3333, 0.1667, 0.4286], ["N", 0.5, 0.5, 0.4286], ["N", 0.6667, 0.8333, 0.4286], ["N", 0.5, 0.0, 0.4286], ["N", 0.6667, 0.3333, 0.4286], ["N", 0.8333, 0.6667, 0.4286], ["N", 0.8333, 0.1667, 0.4286], ["Ga", 0.0, 0.5, 0.3858], ["Ga", 0.1667, 0.8333, 0.3858], ["Ga", 0.0, 0.0, 0.3858], ["Ga", 0.1667, 0.3333, 0.3858], ["Ga", 0.3333, 0.6667, 0.3858], ["Ga", 0.3333, 0.1667, 0.3858], ["Ga", 0.5, 0.5, 0.3858], ["Ga", 0.6667, 0.8333, 0.3858], ["Ga", 0.5, 0.0, 0.3858], ["Ga", 0.6667, 0.3333, 0.3858], ["Ga", 0.8333, 0.6667, 0.3858], ["Ga", 0.8333, 0.1667, 0.3858], ["N", 0.1667, 0.6667, 0.3719], ["N", 0.3333, 1.0, 0.3719], ["N", 0.1667, 0.1667, 0.3719], ["N", 0.3333, 0.5, 0.3719], ["N", 0.5, 0.8333, 0.3719], ["N", 0.5, 0.3333, 0.3719], ["N", 0.6667, 0.6667, 0.3719], ["N", 0.8333, 1.0, 0.3719], ["N", 0.6667, 0.1667, 0.3719], ["N", 0.8333, 0.5, 0.3719], ["N", 0.0, 0.8333, 0.3719], ["N", 1.0, 0.3333, 0.3719], ["H", 0.3333, 1.0, 0.3496], ["H", 0.1667, 0.1667, 0.3496], ["H", 0.3333, 0.5, 0.3496], ["H", 0.5, 0.8333, 0.3496], ["H", 0.6667, 0.6667, 0.3496], ["H", 0.6667, 0.1667, 0.3496], ["H", 0.8333, 0.5, 0.3496], ["H", 0.0, 0.8333, 0.3496], ["H", 1.0, 0.3333, 0.3496], ["Ga", 0.9995, 0.5038, 0.0025], ["Ga", 0.1765, 0.8357, 0.9995], ["Ga", 0.0085, 0.011, 0.9989], ["Ga", 0.1885, 0.3672, 0.999], ["Ga", 0.3319, 0.6569, 0.0015], ["Ga", 0.3392, 0.1726, 0.0001], ["Ga", 0.5112, 0.5026, 0.0058], ["Ga", 0.6633, 0.8347, 0.0], ["Ga", 0.5011, 0.002, 0.9951], ["Ga", 0.6744, 0.3354, 0.0015], ["Ga", 0.8387, 0.6778, 0.9972], ["Ga", 0.8397, 0.1731, 0.9971], ["N", 0.1687, 0.6671, 0.0151], ["N", 0.3393, 0.0057, 0.0132], ["N", 0.1747, 0.1831, 0.0118], ["N", 0.3494, 0.5061, 0.0191], ["N", 0.4951, 0.835, 0.0131], ["N", 0.507, 0.332, 0.0156], ["N", 0.6765, 0.6765, 0.0147], ["N", 0.8356, 0.0037, 0.012], ["N", 0.6707, 0.1652, 0.0127], ["N", 0.8343, 0.5094, 0.0141], ["N", 0.0094, 0.8419, 0.0122], ["N", 0.0061, 0.3374, 0.0132], ["Ga", 0.1673, 0.6672, 0.0572], ["Ga", 0.335, 0.0006, 0.0559], ["Ga", 0.1683, 0.1697, 0.0556], ["Ga", 0.3341, 0.5002, 0.0594], ["Ga", 0.499, 0.834, 0.0559], ["Ga", 0.5005, 0.332, 0.0576], ["Ga", 0.6693, 0.6692, 0.0571], ["Ga", 0.8337, 0.0008, 0.0556], ["Ga", 0.6666, 0.165, 0.0557], ["Ga", 0.833, 0.5019, 0.0567], ["Ga", 0.0013, 0.8342, 0.0556], ["Ga", 0.0007, 0.3328, 0.0563], ["N", 0.0, 0.5, 0.0707], ["N", 0.1667, 0.8333, 0.0707], ["N", 0.0, 0.0, 0.0707], ["N", 0.1667, 0.3333, 0.0707], ["N", 0.3333, 0.6667, 0.0707], ["N", 0.3333, 0.1667, 0.0707], ["N", 0.5, 0.5, 0.0707], ["N", 0.6667, 0.8333, 0.0707], ["N", 0.5, 0.0, 0.0707], ["N", 0.6667, 0.3333, 0.0707], ["N", 0.8333, 0.6667, 0.0707], ["N", 0.8333, 0.1667, 0.0707], ["Ga", 0.0, 0.5, 0.1134], ["Ga", 0.1667, 0.8333, 0.1134], ["Ga", 0.0, 0.0, 0.1134], ["Ga", 0.1667, 0.3333, 0.1134], ["Ga", 0.3333, 0.6667, 0.1134], ["Ga", 0.3333, 0.1667, 0.1134], ["Ga", 0.5, 0.5, 0.1134], ["Ga", 0.6667, 0.8333, 0.1134], ["Ga", 0.5, 0.0, 0.1134], ["Ga", 0.6667, 0.3333, 0.1134], ["Ga", 0.8333, 0.6667, 0.1134], ["Ga", 0.8333, 0.1667, 0.1134], ["N", 0.1667, 0.6667, 0.1274], ["N", 0.3333, 1.0, 0.1274], ["N", 0.1667, 0.1667, 0.1274], ["N", 0.3333, 0.5, 0.1274], ["N", 0.5, 0.8333, 0.1274], ["N", 0.5, 0.3333, 0.1274], ["N", 0.6667, 0.6667, 0.1274], ["N", 0.8333, 1.0, 0.1274], ["N", 0.6667, 0.1667, 0.1274], ["N", 0.8333, 0.5, 0.1274], ["N", 0.0, 0.8333, 0.1274], ["N", 1.0, 0.3333, 0.1274], ["Ga", 0.1667, 0.6667, 0.1701], ["Ga", 0.3333, 1.0, 0.1701], ["Ga", 0.1667, 0.1667, 0.1701], ["Ga", 0.3333, 0.5, 0.1701], ["Ga", 0.5, 0.8333, 0.1701], ["Ga", 0.5, 0.3333, 0.1701], ["Ga", 0.6667, 0.6667, 0.1701], ["Ga", 0.8333, 1.0, 0.1701], ["Ga", 0.6667, 0.1667, 0.1701], ["Ga", 0.8333, 0.5, 0.1701], ["Ga", 0.0, 0.8333, 0.1701], ["Ga", 1.0, 0.3333, 0.1701], ["N", 0.0, 0.5, 0.1841], ["N", 0.1667, 0.8333, 0.1841], ["N", 0.0, 0.0, 0.1841], ["N", 0.1667, 0.3333, 0.1841], ["N", 0.3333, 0.6667, 0.1841], ["N", 0.3333, 0.1667, 0.1841], ["N", 0.5, 0.5, 0.1841], ["N", 0.6667, 0.8333, 0.1841], ["N", 0.5, 0.0, 0.1841], ["N", 0.6667, 0.3333, 0.1841], ["N", 0.8333, 0.6667, 0.1841], ["N", 0.8333, 0.1667, 0.1841], ["Ga", 0.0, 0.5, 0.2269], ["Ga", 0.1667, 0.8333, 0.2269], ["Ga", 0.0, 0.0, 0.2269], ["Ga", 0.1667, 0.3333, 0.2269], ["Ga", 0.3333, 0.6667, 0.2269], ["Ga", 0.3333, 0.1667, 0.2269], ["Ga", 0.5, 0.5, 0.2269], ["Ga", 0.6667, 0.8333, 0.2269], ["Ga", 0.5, 0.0, 0.2269], ["Ga", 0.6667, 0.3333, 0.2269], ["Ga", 0.8333, 0.6667, 0.2269], ["Ga", 0.8333, 0.1667, 0.2269], ["N", 0.1667, 0.6667, 0.2408], ["N", 0.3333, 1.0, 0.2408], ["N", 0.1667, 0.1667, 0.2408], ["N", 0.3333, 0.5, 0.2408], ["N", 0.5, 0.8333, 0.2408], ["N", 0.5, 0.3333, 0.2408], ["N", 0.6667, 0.6667, 0.2408], ["N", 0.8333, 1.0, 0.2408], ["N", 0.6667, 0.1667, 0.2408], ["N", 0.8333, 0.5, 0.2408], ["N", 0.0, 0.8333, 0.2408], ["N", 1.0, 0.3333, 0.2408], ["H", 0.3333, 1.0, 0.2631], ["H", 0.1667, 0.1667, 0.2631], ["H", 0.3333, 0.5, 0.2631], ["H", 0.5, 0.8333, 0.2631], ["H", 0.6667, 0.6667, 0.2631], ["H", 0.6667, 0.1667, 0.2631], ["H", 0.8333, 0.5, 0.2631], ["H", 0.0, 0.8333, 0.2631], ["H", 1.0, 0.3333, 0.2631], ["O", 0.5082, 0.0111, 0.954], ["O", 0.9774, 0.5007, 0.9626], ["O", 0.9948, 0.5342, 0.7185], ["Zr", 0.591, 0.8813, 0.7977], ["Y", 0.8749, 0.1674, 0.8159], ["Zr", 0.4661, 0.7108, 0.8755], ["O", 0.2603, 0.4939, 0.7808], ["O", 0.8404, 0.3625, 0.8439], ["Zr", 0.6834, 0.1571, 0.7388], ["O", 0.3349, 0.6542, 0.655], ["O", 0.6079, 0.4509, 0.86], ["O", 0.6206, 0.7399, 0.9081], ["Y", 0.9204, 0.0328, 0.7484], ["Y", 0.3509, 0.3307, 0.8759], ["N", 0.9567, 0.0088, 0.8195], ["O", 0.6143, 0.8117, 0.9606], ["O", 0.1895, 0.8237, 0.6509], ["Zr", 0.0264, 0.188, 0.9288], ["O", 0.0152, 0.2327, 0.7759], ["O", 0.3645, 0.1826, 0.9594], ["O", 0.6557, 0.3946, 0.8055], ["O", 0.2919, 0.9037, 0.8817], ["O", 0.3366, 0.7692, 0.7119], ["N", 0.4297, 0.7983, 0.7694], ["Y", 0.1713, 0.6328, 0.9389], ["O", 0.4221, 0.7755, 0.8326], ["O", 0.8718, 0.0185, 0.9115], ["Y", 0.0808, 0.4522, 0.8676], ["Y", 0.1455, 0.9642, 0.6752], ["Y", 0.9853, 0.158, 0.6822], ["O", 0.5103, 0.5054, 0.6522], ["O", 0.8251, 0.6707, 0.6543], ["O", 0.9919, 0.4928, 0.654], ["Zr", 0.5289, 0.3442, 0.9387], ["N", 0.2714, 0.5295, 0.9664], ["O", 0.0196, 0.576, 0.9013], ["Y", 0.3226, 0.0043, 0.9286], ["Zr", 0.8303, 0.8268, 0.8379], ["Y", 0.159, 0.6524, 0.6818], ["N", 0.7633, 0.6131, 0.7143], ["O", 0.8482, 0.19, 0.9557], ["O", 0.2198, 0.8242, 0.9611], ["Zr", 0.1975, 0.305, 0.8002], ["Zr", 0.4364, 0.9611, 0.851], ["Y", 0.8246, 0.4923, 0.6803], ["O", 0.3107, 0.0296, 0.7112], ["O", 0.0144, 0.4962, 0.7865], ["O", 0.1784, 0.2142, 0.9036], ["O", 0.8408, 0.7164, 0.9573], ["O", 0.3018, 0.9498, 0.8163], ["N", 0.4373, 0.3531, 0.7124], ["O", 0.4613, 0.22, 0.9025], ["Zr", 0.9222, 0.8657, 0.9276], ["Zr", 0.3668, 0.4513, 0.6819], ["O", 0.9194, 0.7189, 0.8207], ["O", 0.0185, 0.0355, 0.9584], ["Zr", 0.8743, 0.5133, 0.8097], ["O", 0.6479, 0.0351, 0.8271], ["O", 0.0505, 0.774, 0.7001], ["O", 0.6895, 0.3195, 0.7152], ["O", 0.0949, 0.6257, 0.8398], ["Zr", 0.9657, 0.6987, 0.7386], ["Zr", 0.8528, 0.3763, 0.9309], ["O", 0.5282, 0.5185, 0.7664], ["Y", 0.5073, 0.1743, 0.6799], ["Zr", 0.6377, 0.4571, 0.7402], ["Zr", 0.6654, 0.3037, 0.872], ["Y", 0.0572, 0.41, 0.7447], ["O", 0.5083, 0.1671, 0.8474], ["O", 0.6809, 0.7665, 0.8025], ["O", 0.9972, 0.012, 0.6525], ["O", 0.726, 0.4521, 0.9092], ["Zr", 0.4702, 0.6223, 0.9427], ["Zr", 0.364, 0.9093, 0.7427], ["O", 0.5428, 0.9209, 0.8834], ["O", 0.9691, 0.8697, 0.7575], ["O", 0.6725, 0.8365, 0.6522], ["O", 0.8206, 0.544, 0.7664], ["Y", 0.0674, 0.7574, 0.8753], ["N", 0.2401, 0.1583, 0.778], ["O", 0.8306, 0.9316, 0.7048], ["O", 0.2388, 0.476, 0.715], ["O", 0.3308, 0.148, 0.6535], ["O", 0.6849, 0.3364, 0.9606], ["O", 0.5154, 0.0146, 0.6521], ["O", 0.3694, 0.3361, 0.8251], ["O", 0.5313, 0.6648, 0.7008], ["Y", 0.2318, 0.681, 0.8003], ["O", 0.4786, 0.4746, 0.9119], ["O", 0.0996, 0.8872, 0.9169], ["N", 0.4994, 0.1277, 0.759], ["O", 0.6147, 0.6808, 0.8539], ["O", 0.8941, 0.2131, 0.7218], ["Y", 0.5052, 0.8431, 0.6774], ["O", 0.1138, 0.1292, 0.7135], ["Zr", 0.2967, 0.1782, 0.734], ["Y", 0.4175, 0.6148, 0.7438], ["Y", 0.1034, 0.9325, 0.7957], ["O", 0.6693, 0.3307, 0.6525], ["O", 0.727, 0.2119, 0.9022], ["Y", 0.6615, 0.9928, 0.9257], ["O", 0.1786, 0.3278, 0.6573], ["O", 0.0802, 0.3053, 0.8344], ["O", 0.5664, 0.0171, 0.7113], ["O", 0.3081, 0.5117, 0.8668], ["O", 0.5238, 0.4939, 0.9656], ["O", 0.0214, 0.3568, 0.9132], ["O", 0.1682, 0.7956, 0.7645], ["Y", 0.5669, 0.53, 0.8143], ["Y", 0.4463, 0.188, 0.802], ["N", 0.8725, 0.7753, 0.8816], ["Zr", 0.7363, 0.7455, 0.6844], ["Zr", 0.6825, 0.6061, 0.8904], ["O", 0.3606, 0.6801, 0.9143], ["O", 0.7385, 0.0434, 0.7707]]}, "structure_after_r2scan": {"lattice_angstrom": [[9.567, 5.524, 0.0], [-9.567, 5.524, 0.0], [0.0, 0.0, 45.792]], "sites_fractional": [["Ga", 0.9959, 0.4971, 0.6142], ["Ga", 0.1697, 0.8274, 0.6121], ["Ga", 0.9985, 0.9984, 0.6123], ["Ga", 0.169, 0.3295, 0.6152], ["Ga", 0.3291, 0.6592, 0.6144], ["Ga", 0.3304, 0.1615, 0.6137], ["Ga", 0.5013, 0.4984, 0.613], ["Ga", 0.6612, 0.828, 0.6118], ["Ga", 0.4961, 0.9974, 0.6125], ["Ga", 0.6639, 0.3323, 0.6132], ["Ga", 0.8311, 0.666, 0.6139], ["Ga", 0.83, 0.1642, 0.6038], ["N", 0.1638, 0.658, 0.5986], ["N", 0.3321, 0.9976, 0.5979], ["N", 0.1655, 0.165, 0.599], ["N", 0.3315, 0.4952, 0.5994], ["N", 0.4944, 0.8288, 0.5989], ["N", 0.497, 0.3294, 0.599], ["N", 0.6662, 0.6649, 0.5982], ["N", 0.83, 0.9961, 0.598], ["N", 0.6639, 0.1657, 0.5979], ["N", 0.8312, 0.4988, 0.5992], ["N", 0.0002, 0.8313, 0.5995], ["N", 0.0013, 0.3311, 0.5998], ["Ga", 0.1669, 0.6658, 0.5564], ["Ga", 0.3328, 0.0001, 0.556], ["Ga", 0.1675, 0.1672, 0.5566], ["Ga", 0.3333, 0.4998, 0.5568], ["Ga", 0.4983, 0.8322, 0.5564], ["Ga", 0.499, 0.3327, 0.5566], ["Ga", 0.6667, 0.6657, 0.5561], ["Ga", 0.8331, 0.9973, 0.5549], ["Ga", 0.6638, 0.1668, 0.555], ["Ga", 0.8332, 0.5004, 0.5567], ["Ga", 0.0, 0.8324, 0.5566], ["Ga", 0.0034, 0.3361, 0.5558], ["N", 0.0, 0.5, 0.542], ["N", 0.1667, 0.8333, 0.542], ["N", 0.0, 0.0, 0.542], ["N", 0.1667, 0.3333, 0.542], ["N", 0.3333, 0.6667, 0.542], ["N", 0.3333, 0.1667, 0.542], ["N", 0.5, 0.5, 0.542], ["N", 0.6667, 0.8333, 0.542], ["N", 0.5, 0.0, 0.542], ["N", 0.6667, 0.3333, 0.542], ["N", 0.8333, 0.6667, 0.542], ["N", 0.8333, 0.1667, 0.542], ["Ga", 0.0, 0.5, 0.4993], ["Ga", 0.1667, 0.8333, 0.4993], ["Ga", 0.0, 0.0, 0.4993], ["Ga", 0.1667, 0.3333, 0.4993], ["Ga", 0.3333, 0.6667, 0.4993], ["Ga", 0.3333, 0.1667, 0.4993], ["Ga", 0.5, 0.5, 0.4993], ["Ga", 0.6667, 0.8333, 0.4993], ["Ga", 0.5, 0.0, 0.4993], ["Ga", 0.6667, 0.3333, 0.4993], ["Ga", 0.8333, 0.6667, 0.4993], ["Ga", 0.8333, 0.1667, 0.4993], ["N", 0.1667, 0.6667, 0.4853], ["N", 0.3333, 1.0, 0.4853], ["N", 0.1667, 0.1667, 0.4853], ["N", 0.3333, 0.5, 0.4853], ["N", 0.5, 0.8333, 0.4853], ["N", 0.5, 0.3333, 0.4853], ["N", 0.6667, 0.6667, 0.4853], ["N", 0.8333, 1.0, 0.4853], ["N", 0.6667, 0.1667, 0.4853], ["N", 0.8333, 0.5, 0.4853], ["N", 0.0, 0.8333, 0.4853], ["N", 1.0, 0.3333, 0.4853], ["Ga", 0.1667, 0.6667, 0.4426], ["Ga", 0.3333, 1.0, 0.4426], ["Ga", 0.1667, 0.1667, 0.4426], ["Ga", 0.3333, 0.5, 0.4426], ["Ga", 0.5, 0.8333, 0.4426], ["Ga", 0.5, 0.3333, 0.4426], ["Ga", 0.6667, 0.6667, 0.4426], ["Ga", 0.8333, 1.0, 0.4426], ["Ga", 0.6667, 0.1667, 0.4426], ["Ga", 0.8333, 0.5, 0.4426], ["Ga", 0.0, 0.8333, 0.4426], ["Ga", 1.0, 0.3333, 0.4426], ["N", 0.0, 0.5, 0.4286], ["N", 0.1667, 0.8333, 0.4286], ["N", 0.0, 0.0, 0.4286], ["N", 0.1667, 0.3333, 0.4286], ["N", 0.3333, 0.6667, 0.4286], ["N", 0.3333, 0.1667, 0.4286], ["N", 0.5, 0.5, 0.4286], ["N", 0.6667, 0.8333, 0.4286], ["N", 0.5, 0.0, 0.4286], ["N", 0.6667, 0.3333, 0.4286], ["N", 0.8333, 0.6667, 0.4286], ["N", 0.8333, 0.1667, 0.4286], ["Ga", 0.0, 0.5, 0.3858], ["Ga", 0.1667, 0.8333, 0.3858], ["Ga", 0.0, 0.0, 0.3858], ["Ga", 0.1667, 0.3333, 0.3858], ["Ga", 0.3333, 0.6667, 0.3858], ["Ga", 0.3333, 0.1667, 0.3858], ["Ga", 0.5, 0.5, 0.3858], ["Ga", 0.6667, 0.8333, 0.3858], ["Ga", 0.5, 0.0, 0.3858], ["Ga", 0.6667, 0.3333, 0.3858], ["Ga", 0.8333, 0.6667, 0.3858], ["Ga", 0.8333, 0.1667, 0.3858], ["N", 0.1667, 0.6667, 0.3719], ["N", 0.3333, 1.0, 0.3719], ["N", 0.1667, 0.1667, 0.3719], ["N", 0.3333, 0.5, 0.3719], ["N", 0.5, 0.8333, 0.3719], ["N", 0.5, 0.3333, 0.3719], ["N", 0.6667, 0.6667, 0.3719], ["N", 0.8333, 1.0, 0.3719], ["N", 0.6667, 0.1667, 0.3719], ["N", 0.8333, 0.5, 0.3719], ["N", 0.0, 0.8333, 0.3719], ["N", 1.0, 0.3333, 0.3719], ["H", 0.3333, 1.0, 0.3496], ["H", 0.1667, 0.1667, 0.3496], ["H", 0.3333, 0.5, 0.3496], ["H", 0.5, 0.8333, 0.3496], ["H", 0.6667, 0.6667, 0.3496], ["H", 0.6667, 0.1667, 0.3496], ["H", 0.8333, 0.5, 0.3496], ["H", 0.0, 0.8333, 0.3496], ["H", 1.0, 0.3333, 0.3496], ["Ga", 0.9953, 0.5015, 0.0021], ["Ga", 0.1719, 0.8332, 0.9992], ["Ga", 0.0043, 0.0091, 0.9986], ["Ga", 0.1849, 0.3665, 0.9987], ["Ga", 0.3276, 0.6552, 0.0014], ["Ga", 0.3344, 0.1698, 0.0002], ["Ga", 0.5075, 0.5006, 0.0057], ["Ga", 0.6596, 0.8323, 1.0], ["Ga", 0.4973, 0.0001, 0.9954], ["Ga", 0.6698, 0.3334, 0.0016], ["Ga", 0.8352, 0.676, 0.9971], ["Ga", 0.8353, 0.1707, 0.9973], ["N", 0.1648, 0.6651, 0.0149], ["N", 0.3354, 0.0032, 0.0131], ["N", 0.1706, 0.1813, 0.0116], ["N", 0.3464, 0.5049, 0.0189], ["N", 0.492, 0.8333, 0.0131], ["N", 0.5029, 0.33, 0.0155], ["N", 0.673, 0.6741, 0.0147], ["N", 0.8319, 0.0016, 0.012], ["N", 0.6672, 0.1638, 0.0128], ["N", 0.8308, 0.5074, 0.014], ["N", 0.0058, 0.8407, 0.0121], ["N", 0.0028, 0.3359, 0.0131], ["Ga", 0.1667, 0.6669, 0.057], ["Ga", 0.3345, 0.0002, 0.0558], ["Ga", 0.1675, 0.1696, 0.0555], ["Ga", 0.3339, 0.5001, 0.0593], ["Ga", 0.4984, 0.8338, 0.0559], ["Ga", 0.5, 0.3319, 0.0576], ["Ga", 0.6689, 0.6689, 0.057], ["Ga", 0.8331, 0.0005, 0.0556], ["Ga", 0.6662, 0.1648, 0.0558], ["Ga", 0.8327, 0.5018, 0.0566], ["Ga", 0.0008, 0.8341, 0.0555], ["Ga", 0.0003, 0.3328, 0.0561], ["N", 0.0, 0.5, 0.0707], ["N", 0.1667, 0.8333, 0.0707], ["N", 0.0, 0.0, 0.0707], ["N", 0.1667, 0.3333, 0.0707], ["N", 0.3333, 0.6667, 0.0707], ["N", 0.3333, 0.1667, 0.0707], ["N", 0.5, 0.5, 0.0707], ["N", 0.6667, 0.8333, 0.0707], ["N", 0.5, 0.0, 0.0707], ["N", 0.6667, 0.3333, 0.0707], ["N", 0.8333, 0.6667, 0.0707], ["N", 0.8333, 0.1667, 0.0707], ["Ga", 0.0, 0.5, 0.1134], ["Ga", 0.1667, 0.8333, 0.1134], ["Ga", 0.0, 0.0, 0.1134], ["Ga", 0.1667, 0.3333, 0.1134], ["Ga", 0.3333, 0.6667, 0.1134], ["Ga", 0.3333, 0.1667, 0.1134], ["Ga", 0.5, 0.5, 0.1134], ["Ga", 0.6667, 0.8333, 0.1134], ["Ga", 0.5, 0.0, 0.1134], ["Ga", 0.6667, 0.3333, 0.1134], ["Ga", 0.8333, 0.6667, 0.1134], ["Ga", 0.8333, 0.1667, 0.1134], ["N", 0.1667, 0.6667, 0.1274], ["N", 0.3333, 1.0, 0.1274], ["N", 0.1667, 0.1667, 0.1274], ["N", 0.3333, 0.5, 0.1274], ["N", 0.5, 0.8333, 0.1274], ["N", 0.5, 0.3333, 0.1274], ["N", 0.6667, 0.6667, 0.1274], ["N", 0.8333, 1.0, 0.1274], ["N", 0.6667, 0.1667, 0.1274], ["N", 0.8333, 0.5, 0.1274], ["N", 0.0, 0.8333, 0.1274], ["N", 1.0, 0.3333, 0.1274], ["Ga", 0.1667, 0.6667, 0.1701], ["Ga", 0.3333, 1.0, 0.1701], ["Ga", 0.1667, 0.1667, 0.1701], ["Ga", 0.3333, 0.5, 0.1701], ["Ga", 0.5, 0.8333, 0.1701], ["Ga", 0.5, 0.3333, 0.1701], ["Ga", 0.6667, 0.6667, 0.1701], ["Ga", 0.8333, 1.0, 0.1701], ["Ga", 0.6667, 0.1667, 0.1701], ["Ga", 0.8333, 0.5, 0.1701], ["Ga", 0.0, 0.8333, 0.1701], ["Ga", 1.0, 0.3333, 0.1701], ["N", 0.0, 0.5, 0.1841], ["N", 0.1667, 0.8333, 0.1841], ["N", 0.0, 0.0, 0.1841], ["N", 0.1667, 0.3333, 0.1841], ["N", 0.3333, 0.6667, 0.1841], ["N", 0.3333, 0.1667, 0.1841], ["N", 0.5, 0.5, 0.1841], ["N", 0.6667, 0.8333, 0.1841], ["N", 0.5, 0.0, 0.1841], ["N", 0.6667, 0.3333, 0.1841], ["N", 0.8333, 0.6667, 0.1841], ["N", 0.8333, 0.1667, 0.1841], ["Ga", 0.0, 0.5, 0.2269], ["Ga", 0.1667, 0.8333, 0.2269], ["Ga", 0.0, 0.0, 0.2269], ["Ga", 0.1667, 0.3333, 0.2269], ["Ga", 0.3333, 0.6667, 0.2269], ["Ga", 0.3333, 0.1667, 0.2269], ["Ga", 0.5, 0.5, 0.2269], ["Ga", 0.6667, 0.8333, 0.2269], ["Ga", 0.5, 0.0, 0.2269], ["Ga", 0.6667, 0.3333, 0.2269], ["Ga", 0.8333, 0.6667, 0.2269], ["Ga", 0.8333, 0.1667, 0.2269], ["N", 0.1667, 0.6667, 0.2408], ["N", 0.3333, 1.0, 0.2408], ["N", 0.1667, 0.1667, 0.2408], ["N", 0.3333, 0.5, 0.2408], ["N", 0.5, 0.8333, 0.2408], ["N", 0.5, 0.3333, 0.2408], ["N", 0.6667, 0.6667, 0.2408], ["N", 0.8333, 1.0, 0.2408], ["N", 0.6667, 0.1667, 0.2408], ["N", 0.8333, 0.5, 0.2408], ["N", 0.0, 0.8333, 0.2408], ["N", 1.0, 0.3333, 0.2408], ["H", 0.3333, 1.0, 0.2631], ["H", 0.1667, 0.1667, 0.2631], ["H", 0.3333, 0.5, 0.2631], ["H", 0.5, 0.8333, 0.2631], ["H", 0.6667, 0.6667, 0.2631], ["H", 0.6667, 0.1667, 0.2631], ["H", 0.8333, 0.5, 0.2631], ["H", 0.0, 0.8333, 0.2631], ["H", 1.0, 0.3333, 0.2631], ["O", 0.4971, 0.004, 0.9544], ["O", 0.9684, 0.4943, 0.9623], ["O", 0.9755, 0.5218, 0.7188], ["Zr", 0.5681, 0.8732, 0.7974], ["Y", 0.8573, 0.1562, 0.8146], ["Zr", 0.4497, 0.7023, 0.8757], ["O", 0.2339, 0.4784, 0.7782], ["O", 0.8168, 0.3496, 0.8444], ["Zr", 0.6627, 0.1467, 0.7397], ["O", 0.3262, 0.6465, 0.655], ["O", 0.5954, 0.4407, 0.8594], ["O", 0.6083, 0.7323, 0.9081], ["Y", 0.8939, 0.0172, 0.7463], ["Y", 0.3333, 0.3256, 0.8756], ["N", 0.9435, 0.0023, 0.8207], ["O", 0.6091, 0.8067, 0.9607], ["O", 0.1838, 0.8162, 0.6514], ["Zr", 0.0095, 0.1801, 0.9286], ["O", 0.9976, 0.2142, 0.7745], ["O", 0.3532, 0.1764, 0.9595], ["O", 0.6342, 0.3821, 0.8035], ["O", 0.2796, 0.8816, 0.8834], ["O", 0.3268, 0.7603, 0.7123], ["N", 0.4046, 0.7815, 0.7696], ["Y", 0.1599, 0.6266, 0.9379], ["O", 0.3998, 0.7627, 0.8324], ["O", 0.8557, 0.0105, 0.9114], ["Y", 0.0562, 0.44, 0.8672], ["Y", 0.1329, 0.9524, 0.6754], ["Y", 0.9722, 0.1525, 0.6813], ["O", 0.5043, 0.5019, 0.6528], ["O", 0.8174, 0.6636, 0.6542], ["O", 0.9809, 0.4847, 0.654], ["Zr", 0.5157, 0.3375, 0.9387], ["N", 0.2638, 0.5272, 0.9666], ["O", 0.0076, 0.5723, 0.9006], ["Y", 0.3089, 0.9964, 0.9287], ["Zr", 0.8122, 0.8199, 0.8382], ["Y", 0.148, 0.6385, 0.6832], ["N", 0.7502, 0.6072, 0.714], ["O", 0.8386, 0.1855, 0.956], ["O", 0.2048, 0.8175, 0.9604], ["Zr", 0.1795, 0.2949, 0.7995], ["Zr", 0.4166, 0.9486, 0.8509], ["Y", 0.8135, 0.4839, 0.6813], ["O", 0.2967, 0.0255, 0.7117], ["O", 0.9811, 0.4673, 0.7863], ["O", 0.1598, 0.208, 0.9026], ["O", 0.835, 0.7122, 0.9572], ["O", 0.2739, 0.9365, 0.8184], ["N", 0.4159, 0.3506, 0.7135], ["O", 0.4447, 0.2122, 0.9027], ["Zr", 0.9086, 0.8592, 0.9271], ["Zr", 0.3532, 0.448, 0.6815], ["O", 0.8935, 0.7082, 0.8203], ["O", 0.0079, 0.0317, 0.9581], ["Zr", 0.8543, 0.5011, 0.8102], ["O", 0.6262, 0.0293, 0.8261], ["O", 0.0426, 0.7629, 0.7004], ["O", 0.6659, 0.311, 0.7167], ["O", 0.0643, 0.6101, 0.8381], ["Zr", 0.9516, 0.6923, 0.7389], ["Zr", 0.8382, 0.3685, 0.9313], ["O", 0.5151, 0.5209, 0.7663], ["Y", 0.4948, 0.1645, 0.6803], ["Zr", 0.6233, 0.4561, 0.741], ["Zr", 0.644, 0.2897, 0.8728], ["Y", 0.0362, 0.3937, 0.7441], ["O", 0.4842, 0.1546, 0.8484], ["O", 0.6618, 0.7633, 0.8035], ["O", 0.9892, 0.0061, 0.6522], ["O", 0.7099, 0.4419, 0.9094], ["Zr", 0.4628, 0.6183, 0.9429], ["Zr", 0.3451, 0.8982, 0.7435], ["O", 0.5342, 0.9137, 0.8818], ["O", 0.9576, 0.866, 0.7564], ["O", 0.6582, 0.8285, 0.6515], ["O", 0.8057, 0.5448, 0.7669], ["Y", 0.054, 0.7521, 0.8745], ["N", 0.2291, 0.1508, 0.778], ["O", 0.8094, 0.9201, 0.7028], ["O", 0.2155, 0.4703, 0.7123], ["O", 0.3193, 0.1383, 0.6535], ["O", 0.6721, 0.3305, 0.9609], ["O", 0.5108, 0.0107, 0.652], ["O", 0.3527, 0.3344, 0.8249], ["O", 0.5152, 0.6569, 0.7002], ["Y", 0.2077, 0.6619, 0.8], ["O", 0.464, 0.4673, 0.9118], ["O", 0.0878, 0.8885, 0.9153], ["N", 0.4827, 0.1001, 0.7619], ["O", 0.5944, 0.6667, 0.8542], ["O", 0.8739, 0.2001, 0.7204], ["Y", 0.4949, 0.8382, 0.6781], ["O", 0.0928, 0.1201, 0.7133], ["Zr", 0.2737, 0.1711, 0.7336], ["Y", 0.3955, 0.6046, 0.7427], ["Y", 0.0833, 0.9249, 0.796], ["O", 0.6598, 0.322, 0.6531], ["O", 0.7098, 0.2015, 0.9033], ["Y", 0.6445, 0.9815, 0.925], ["O", 0.1689, 0.3219, 0.6563], ["O", 0.062, 0.3021, 0.8327], ["O", 0.5477, 0.0121, 0.7111], ["O", 0.2847, 0.5055, 0.8681], ["O", 0.5144, 0.4886, 0.9655], ["O", 0.005, 0.3499, 0.913], ["O", 0.1475, 0.7808, 0.7652], ["Y", 0.5533, 0.5236, 0.8138], ["Y", 0.4294, 0.1771, 0.8027], ["N", 0.8564, 0.7649, 0.8814], ["Zr", 0.7176, 0.7317, 0.6832], ["Zr", 0.668, 0.596, 0.89], ["O", 0.3565, 0.6832, 0.9157], ["O", 0.7202, 0.031, 0.7701]]}, "definitions": "The barrier for holes is the channel's valence edge less the insulator's, and that for electrons is the insulator's conduction edge less the channel's. By our own rule, the glass's valence edge passes over one filled level for every 20 anions, which in oxides usually puts it 0.2 to 0.7 eV under the highest, and with nitrogen can put it further. Its conduction edge passes over up to as many empty levels that are spread over fewer than ten atoms.", "run_times": ["r²SCAN and HSE06 on the channel's crystal (4 atoms): 11 s on 16 vCPUs (Intel Xeon).", "melt, quench and vibrations of the glass with PET-MAD, 6 runs (96 atoms): 1,442 to 2,959 s each on 4 vCPUs (AMD EPYC).", "r²SCAN relaxation of the glass in the DFT code, 6 runs (96 atoms): 143 to 380 s each on 16 vCPUs (AMD EPYC, Intel Xeon).", "levels of the glass in the DFT code, once with HSE06 and twice with dielectric-dependent PBE0, 6 runs (96 atoms): 178 to 672 s each on 16 vCPUs (AMD EPYC, Intel Xeon).", "melt and quench of the insulator on the channel with PET-MAD, 10 runs (283 atoms): 654 to 1,534 s each on 16 vCPUs (AMD EPYC, Intel Xeon).", "r²SCAN relaxation of the stack in the DFT code, 10 runs (373 atoms): 397 to 1,052 s each on 16 vCPUs (AMD EPYC, Intel Xeon)."]}